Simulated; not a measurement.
{"title": "Diffusion of Zr through orthorhombic MoN, by Mo vacancies", "series": ["Guests in orthorhombic MoN, on the Mo site", "Zr in conducting nitrides, on a metal's site"], "method": "Plane-wave PAW DFT in our DFT code, in a neutral periodic cell of the ideal crystal, of fixed size, at 0 K, with no zero-point energy or spin–orbit coupling. The learned potential PET-OMat-S 1.0 proposed starting structures, and gives none of the values. r²SCAN relaxed them with quicker settings: a 2×2×2 k-mesh, a smearing of 0.2 eV, coarser grids, larger cores for a host's late metals, and plane waves that fade out around 390 eV. r²SCAN's energies are single points at those structures, on a 7×7×6 mesh (interpolated from a coarser one) with that cutoff at 510 eV and a search for lower electronic and magnetic states, and are extrapolated from a smearing of 0.1 eV to none. PBEsol, RPBE and optB86b-vdW gave single points on the coarse mesh, with spin only where r²SCAN has moments and with those structures stretched to each one's own lattice, and take r²SCAN's correction for the mesh.", "search": "The potential found 19 forms and tried 88 paths between them. r²SCAN then made 19 relaxations, screened the saddles that could matter by single points, and made 17 climbing-image elastic bands, from bent starts. No saddle's vibrations were calculated. The search allows one vacancy, within 4.8 Å of the guest, and at most one host atom on a wrong site, so it leaves out clusters of vacancies. This is diffusion through the perfect lattice, while in a real film grain boundaries are often much faster.", "definitions": "The migration barrier is the highest saddle of the lowest path found on which the guest can travel without end, over the defect's lowest form. The pair has to travel as a whole, so the vacancy must also get round the guest, or leave it and come back. A binding energy is positive where the two attract. The activation energies are the highest saddle over the lone guest on its site, with and without the cost of making the vacancy, and hold at low temperature while few guests are paired. But where a vacancy costs less than the binding energy, most guests on these sites are paired in equilibrium, so the one with equilibrium vacancies counts from the pair, and equals the migration barrier. Clusters aren't allowed for. A guest that prefers another sort of site has to pay that difference too. A removed host atom goes to a reservoir at either of two limits. Each is where the host meets that pure element (body-centred cubic Mo; N₂ gas) or, if that comes first, where the other element's vacancies cost nothing. Each method has its own limits, which are named as in r²SCAN. These are outer bounds, which ignore antisites, the host's other compounds and any that the guest would form. A relaxation volume is by how much the defect would swell the crystal at a fixed shape (which the bulk modulus also assumes), and directions are on the conventional cell's three axes.", "known_errors": "Against measurements, the main method's activation energies with equilibrium vacancies, taken at a pure element's chemical potential or midway between the two and not at these records' narrower limits, were 51% off on average (2.25 eV, and at worst 101% too high, for Mo in MoSi₂) for 10 cases in TiC, ZrC, NbC, NiAl, MoSi₂, TiSi₂, CoSi₂ and TiN, and 9 were too high. That misses our mark for the values. The other functionals erred alike. The cell's size and the search's limits explain a part. The rest, which wasn't tested, is probably that real samples are off stoichiometry, and diffuse by clusters of defects or along boundaries. So diffusion in a real film may be many decades faster. The barrier wasn't checked apart from the other terms. In tests, a final mesh 1.6 times as dense moved 9 barriers by 0.01 eV on average (0.4% of their size, and 0.03 eV at most), and 21 vacancies' formation energies by 0.03 eV on average (1.4% of their size, and 0.13 eV at most). Cells of twice the size moved 14 barriers by 0.09 eV on average (3.0% of their size, and 0.39 eV at most), and 12 vacancies' formation energies by 0.07 eV on average (2.3% of their size, and 0.29 eV at most). VASP in our DFT code's place moved 7 barriers by 0.01 eV on average (0.3% of their size, and 0.02 eV at most), and 4 vacancies' formation energies by 0.01 eV on average (0.3% of their size, and 0.02 eV at most). The search can miss a lower path or form. Of 53 routes that a test searched again, twice as hard and with other potentials, 4 ended with a saddle or a resting form over 0.1 eV lower, and 2 with one that much higher, by up to 23% of the barrier. Binding energies are less sure in proportion. The denser mesh moved 7 of them by 0.03 eV on average (9% of their size, and 0.06 eV at most), and the larger cells moved 10 by 0.04 eV (10%, and 0.14 eV at most).", "doubts": ["Some of these results are doubtful; see the notes after them."], "host": {"name": "orthorhombic MoN", "structure": "MnP type, a distortion of the NiAs stacking, as a model of the hexagonal δ phase, which is unstable at 0 K in r²SCAN", "space_group": "Pnma (62)", "r²SCAN lattice constants, Å": [5.619, 2.854, 5.016], "r²SCAN bulk modulus, GPa": 355, "supercell": "96 sites, at least 10.24 Å from their images", "formation energy, eV per atom": {"r²SCAN": -0.51, "PBEsol": -0.61, "RPBE": -0.22, "optB86b-vdW": -0.59}, "r²SCAN mean Bader charges, e": {"Mo": 1.48, "N": -1.48}, "r²SCAN chemical potentials, in eV from the pure elements'": {"Mo-rich": {"Mo": 0.0, "N": -1.03}, "N-rich": {"Mo": -1.03, "N": 0.0}}}, "values": {"migration barrier, eV": {"r²SCAN": 3.19, "PBEsol": 3.49, "RPBE": 3.1, "optB86b-vdW": 3.34}, "vacancy's formation energy, eV": {"against pure Mo": {"r²SCAN": 1.04, "PBEsol": 1.07, "RPBE": 0.53, "optB86b-vdW": 1.07}, "Mo-rich": {"r²SCAN": 1.04, "PBEsol": 1.07, "RPBE": 0.53, "optB86b-vdW": 1.07}, "N-rich": {"r²SCAN": 0.01, "PBEsol": 0.0, "RPBE": 0.09, "optB86b-vdW": 0.0}}, "activation energy with equilibrium vacancies, eV": {"Mo-rich": {"r²SCAN": 3.57, "PBEsol": 4.09, "RPBE": 3.1, "optB86b-vdW": 3.92}, "N-rich": {"r²SCAN": 3.19, "PBEsol": 3.49, "RPBE": 3.1, "optB86b-vdW": 3.34}}, "binding energy of the lowest pair, eV": {"r²SCAN": 0.66, "PBEsol": 0.47, "RPBE": 0.54, "optB86b-vdW": 0.49}, "activation energy at a fixed concentration of vacancies, eV": {"r²SCAN": 2.53, "PBEsol": 3.02, "RPBE": 2.57, "optB86b-vdW": 2.84}, "r²SCAN binding energy of a pair 4.04 Å apart, partly with the quicker settings, eV": 0.01, "the path's highest hop that moves the guest": {"in which": "the guest moves 2.58 Å", "its top over the lowest pair, eV": {"r²SCAN": 2.64, "PBEsol": 2.63, "RPBE": 2.49, "optB86b-vdW": 2.58}}, "directions": "That barrier is for travel along [0 1 0] or any equivalent. A vacancy that goes further than 4.8 Å from the guest wasn't tried, and might open more directions at that barrier.", "migration barrier within the (1 0 0) plane or any equivalent (an upper bound), eV": {"r²SCAN": 3.31, "PBEsol": 3.54, "RPBE": 3.14, "optB86b-vdW": 3.41}, "migration barrier in all three dimensions (an upper bound), eV": {"r²SCAN": 3.37, "PBEsol": 3.54, "RPBE": 3.14, "optB86b-vdW": 3.41}, "agreement": "r²SCAN, PBEsol, RPBE and optB86b-vdW put the migration barrier from 3.10 to 3.49 eV, a spread of 12% of r²SCAN's value."}, "rates": {"about": "Each is log₁₀ of a rate in s⁻¹, as ν exp(−E/kT) with that functional's energy. ν is 4.5 THz, the frequency in a sine-shaped well of the limiting hop's r²SCAN height, length and mass. That leaves out the entropy and the number of equivalent hops, which can add two or more decades, and an error of 0.1 eV is 0.75 decades at 400 °C.", "one pair's passages over the highest saddle": {"100 °C": {"r²SCAN": -30.4, "PBEsol": -34.5, "RPBE": -29.3, "optB86b-vdW": -32.4}, "400 °C": {"r²SCAN": -11.2, "PBEsol": -13.5, "RPBE": -10.6, "optB86b-vdW": -12.3}, "800 °C": {"r²SCAN": -2.3, "PBEsol": -3.7, "RPBE": -1.9, "optB86b-vdW": -3.0}}}, "the lowest form, in r²SCAN": {"form": "The guest is on a site of Mo, 0.14 Å from its centre. Empty site: Mo (2.5 Å from the guest).", "guest's nearest atoms' distances, Å": {"N": [2.16, 2.16, 2.21, 2.23, 2.29, 2.36], "Mo": [2.78]}, "guest's Bader charge, e": 2.13, "guest's Bader volume, Å³": 10.6, "guest's moment, μB": 0.0, "relaxation volume, Å³": -0.8, "atoms around the guest (x y z from it, Å)": "N -1.53 -1.42 0.55; N 1.58 0.18 1.46; N 1.35 -1.38 -1.09; N -1.48 1.54 0.64; N 1.34 1.52 -1.08; N -1.33 0.10 -1.94; Mo 0.04 1.63 2.25; Mo -2.81 0.11 -0.40; Mo 2.81 0.09 -0.37; Mo 0.01 -2.91 -0.15; Mo 0.01 3.00 -0.10; Mo 0.03 -1.39 -2.88; Mo 0.04 1.57 -2.90; N -1.31 0.14 3.11; N 1.48 -2.74 1.39"}, "the highest saddle, in r²SCAN": {"on a hop in which": "an atom of Mo moves 2.89 Å", "that atom's nearest atoms' distances, Å": {"N": [1.95, 1.97, 2.1, 2.43], "Mo": [2.44]}, "guest's nearest atoms' distances, Å": {"N": [2.19, 2.2, 2.21, 2.22, 2.24, 2.3], "Mo": [2.77, 2.82]}, "guest's Bader charge, e": 2.03, "guest's Bader volume, Å³": 10.4, "guest's moment, μB": 0.0, "relaxation volume, Å³": 3.1, "atoms around the guest (x y z from it, Å)": "N 1.47 0.05 1.62; N 1.35 1.47 -0.93; N 1.40 -1.47 -0.88; N -1.48 -1.43 0.83; N -1.35 -0.01 -1.78; N -1.71 1.36 0.72; Mo -0.20 2.26 1.59; Mo 2.81 0.08 -0.19; Mo 0.03 -1.50 2.42; Mo -2.84 -0.08 -0.21; Mo 0.01 -2.90 0.09; Mo 0.03 -1.47 -2.67; Mo 0.02 1.51 -2.68"}, "path": {"about": "Energies here are r²SCAN's with the quicker settings, over form A, which is the lowest with the final ones. These hops can be repeated without end, and each round advances the guest by 1.43 Å along [0 1 0] on average.", "forms": {"A": {"energy, eV": 0.0, "form": "The guest is on a site of Mo, 0.14 Å from its centre. Empty site: Mo (2.5 Å from the guest)."}, "B": {"energy, eV": 0.35, "form": "The guest is on a site of Mo, 0.16 Å from its centre. Empty site: Mo (2.7 Å from the guest)."}}, "hops": [{"from": "A", "to": "B", "in which": "an atom of Mo moves 2.89 Å", "top, eV": 3.32}, {"from": "B", "to": "B", "in which": "the guest moves 2.58 Å", "top, eV": 2.66}, {"from": "B", "to": "A", "in which": "an atom of Mo moves 2.89 Å", "top, eV": 3.32}, {"from": "A", "to": "A", "in which": "the guest moves 2.37 Å", "top, eV": 1.67}]}, "notes_on_the_results": {"doubts": ["With the quicker settings the perfect supercell distorts by itself, and gains 0.07 eV. Its defects may distort it differently, so their energies are uncertain by about that much.", "The final run for the highest saddle fell 0.12 eV into another electronic or magnetic state, and the atoms weren't relaxed again.", "The final run for another saddle fell 0.15 eV into another electronic or magnetic state, and the atoms weren't relaxed again."]}, "run_times": ["r²SCAN relaxation of the perfect supercell, in our DFT code (96 atoms): 48 s on 16 vCPUs (AMD EPYC).", "r²SCAN single points at the full cutoff, on the fine mesh with a search for lower electronic states, and on the coarse mesh, in our DFT code, 2 runs (95 to 96 atoms): 509 to 607 s each on 16 vCPUs (AMD EPYC).", "single points in PBEsol, RPBE, optB86b-vdW, in our DFT code, 2 runs (95 to 96 atoms): 63 to 98 s each on 8 vCPUs (AMD EPYC).", "relaxations of a reference crystal or molecule in each functional, in our DFT code, 8 runs (1 to 8 atoms): 6 to 66 s each on 8 vCPUs (AMD EPYC).", "a search for forms and paths with the learned potential PET-OMat-S 1.0, which only proposes structures (95 atoms): 1,063 s on 8 vCPUs (AMD EPYC).", "a stretch of the search for the lowest path, which is many r²SCAN relaxations and elastic bands, in our DFT code (95 atoms): 419 s on one H100.", "r²SCAN single points at the full cutoff, on the fine mesh with a search for lower electronic states, and on the coarse mesh, in our DFT code, 9 runs (95 to 96 atoms): 30 to 46 s each on one H100.", "single points in PBEsol, RPBE, optB86b-vdW, in our DFT code, 2 runs (95 to 96 atoms): 11 to 150 s each on one H100.", "a search for single sites' forms with the learned potential PET-OMat-S 1.0, which only proposes structures, 2 runs (95 to 96 atoms): 62 to 493 s each on 4 vCPUs (AMD EPYC).", "r²SCAN relaxations of one site, in our DFT code, 2 runs (95 to 96 atoms): 68 to 112 s each on 8 vCPUs (AMD EPYC, AMD EPYC 9755)."]}